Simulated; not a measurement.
{"formula": "La2BiAsO6", "space_group": "Cmc2_1", "property": "orbital make-up of the electronic states", "method": {"name": "r²SCAN, with Löwdin's projections of the states", "program": "our DFT code", "known_error": "In our tests on 61 crystals, our DFT code and VASP agreed within 0.05 eV on a centre and 1 point on a share nine times in ten, but another choice of orbitals often changes a share by 10 to 60% of itself, and typically moves a centre by 0.1 eV, or by 0.3 for an early metal's d and 0.7 for a metal's p."}, "notes": ["Our DFT code projects the states on free atoms' orbitals, made orthogonal by Löwdin's method, and our own script averages over energy, so counts and shares are approximate.", "A shell's centre is the mean energy of the middle 80% of its filled states, over all its element's atoms, and its marks are the means around their 10% and 90% points. Its count includes its share of the bonds, so a formally empty shell has one too.", "What a shell has below the lowest energy that is counted, as in the 2s bands of N, O and F, is left out, so its count can be short.", "Energies are from the valence-band top, and states are counted down to −12 eV, or −17 for Bi 6s and As 4s. A shell may have gaps between its marks, so its centre is a mean and needn't be a level. Weight in a distant band can pull a mark far out, and the centre too.", "The shares of the highest filled and the lowest empty state are means over any states that are degenerate with them. Those within 0.3 eV can differ, since a flatter band nearby can outweigh that state.", "The rest of the states lies in shells that aren't named, such as most elements' outer s, or in no orbital, as between the atoms. Most metals' empty p shells aren't projected on, so their neighbours' counts and shares take in part of that weight.", "The d shell of La is wide enough to take in part of the neighbours' states, so its weight in the filled states can be too high.", "The f shell of La is empty in the free atom, so its count is mixed in from other states, and its weight in the filled states depends much on the projection.", "r²SCAN puts the empty f levels of La too low, so their share of the lowest empty states can be too high.", "These states are calculated without spin–orbit coupling, which would split Bi 6p.", "The remaining notes are on the crystal's structure and ground state.", "With spin–orbit coupling a gap in r²SCAN is usually too narrow, so it needn't be nearer the real one than the gap without."], "structure": {"cell": {"a": 9.346, "b": 11.595, "c": 6.22}, "sites": [["La", "8b", 0.2, 0.1126, 0], ["Bi", "4a", 0, 0.4023, 0.004], ["As", "4a", 0, 0.17, 0.4378], ["O", "4a", 0, 0.0457, 0.2578], ["O", "4a", 0, 0.2281, 0.8979], ["O", "8b", 0.1458, 0.2492, 0.3253], ["O", "8b", 0.1681, 0.4697, 0.7921]], "relaxed_in": "r²SCAN", "starting_structure": "a calculated one from the Open Quantum Materials Database"}, "values": {"filled_shells": {"La 5d": {"electrons_per_atom": 1.1, "centre_eV": -3.21, "lower_mark_eV": -5.6, "upper_mark_eV": -1.6}, "La 4f": {"electrons_per_atom": 0.2, "centre_eV": -2.23, "lower_mark_eV": -4.3, "upper_mark_eV": -0.7}, "Bi 6s": {"electrons_per_atom": 1.7, "centre_eV": -8.15, "lower_mark_eV": -9.9, "upper_mark_eV": -0.7}, "Bi 6p": {"electrons_per_atom": 1.4, "centre_eV": -3.55, "lower_mark_eV": -4.6, "upper_mark_eV": -1.7}, "As 4s": {"electrons_per_atom": 1.3, "centre_eV": -7.19, "lower_mark_eV": -9.7, "upper_mark_eV": -0.2}, "As 4p": {"electrons_per_atom": 1.7, "centre_eV": -4.07, "lower_mark_eV": -5.2, "upper_mark_eV": -0.4}, "O 2p": {"electrons_per_atom": 4.9, "centre_eV": -2.69, "lower_mark_eV": -5.2, "upper_mark_eV": -1.1}}, "shares_within_0.3_eV_of_the_valence_band_top_percent": {"O 2p": 63, "As 4s": 12, "As 4p": 12, "Bi 6s": 4, "La 5d": 2, "Bi 6p": 2, "La 4f": 2, "the rest": 3}, "shares_within_0.3_eV_of_the_conduction_band_bottom_percent": {"Bi 6p": 34, "La 5d": 14, "O 2p": 11, "La 4f": 10, "As 4p": 10, "the rest": 20}, "shares_of_the_highest_filled_state_percent": {"O 2p": 55, "As 4s": 13, "As 4p": 13, "Bi 6s": 9, "Bi 6p": 3, "La 5d": 2, "La 4f": 1, "the rest": 3}, "shares_of_the_lowest_empty_state_percent": {"Bi 6p": 33, "O 2p": 14, "La 5d": 12, "La 4f": 11, "As 4p": 9, "the rest": 22}}, "ground_state": {"method": "r²SCAN", "program": "our DFT code", "energy_above_hull_meV_per_atom": 114, "magnetic_order": "none"}, "notes_on_the_results": {"notes": ["The remaining notes are on the crystal's structure and ground state.", "Without spin–orbit coupling, a wide gap in r²SCAN of an oxide of Bi is typically within about 10% of the measured edge of absorption."]}, "run_times": {"this_property": ["Our DFT code, r²SCAN single point with density of states (20 atoms, 4×4×4 k-mesh, 576-point k-mesh for the density of states): 64 s on 16 vCPUs (AMD EPYC)."]}}